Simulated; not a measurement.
{"formula": "Ba(PF6)F", "space_group": "P-1", "property": "point defect", "of": {"defect": "Sr on Ba's site"}, "method": {"name": "r²SCAN supercell at one k-point, searched from several starting structures in PBEsol, corrected for its size, and set against HSE06's band edges", "program": "VASP 6.6.1, with our DFT code for the band edges and the permittivity, and pydefect 0.10.1 for the correction"}, "notes": ["Charges from +2 to −2 were calculated, in a supercell of 90 atoms whose images lie 10.7 Å apart. There, at one mean-value k-point, away from Γ, VASP relaxed 17 defect structures with PBEsol, and then, with r²SCAN, the best at each charge that the defect held. A relaxation stops, often at its first step in the second functional, once it is predicted to gain under 4 meV more in the first or 8 meV in the second, and that gain is counted. One that runs out of steps may have up to 50 meV left. The size correction (after Kumagai and Oba) uses a static permittivity of 6.5 to 7.9 by axis.", "An electron that might trap itself beside it wasn't sought. This Sr has its usual valence at a charge of 0, so at −2 the last electrons may be trapped on the host's atoms beside it. Only the nearest neighbours are listed, so longer bonds may be left out.", "The remaining notes are on the crystal's structure and ground state.", "The gap of a halide in r²SCAN is typically 25 to 35% too narrow, by our tests."], "caution": "Some of these results are doubtful; see the notes after them.", "values": {"stable_charges": null, "transition_levels": null, "formation_energy_with_fermi_level_at_valence_band_top_eV": null, "formation_energy_with_fermi_level_in_mid_gap_eV": null}, "structure": {"cell": {"a": 4.705, "b": 7.306, "c": 7.516, "alpha": 106.23, "beta": 102.12, "gamma": 90.3}, "sites": [["Ba", "2i", 0.1691, 0.3317, 0.2772], ["P", "2i", 0.3576, 0.1907, 0.7951], ["F", "2i", 0.1096, 0.0691, 0.8459], ["F", "2i", 0.1492, 0.1808, 0.5941], ["F", "2i", 0.2149, 0.386, 0.8942], ["F", "2i", 0.2837, 0.5905, 0.5946], ["F", "2i", 0.3951, 0.6865, 0.2478], ["F", "2i", 0.4367, 0.7954, 0.9973], ["F", "2i", 0.5048, 0.0045, 0.2964]], "relaxed_in": "r²SCAN", "starting_structure": "a guess, made by putting other elements into another crystal's structure, and relaxing or resizing it with learned potentials"}, "ground_state": {"method": "r²SCAN", "program": "our DFT code", "energy_above_hull_meV_per_atom": 0, "magnetic_order": "none"}, "notes_on_the_results": {"notes": ["The band edges are HSE06's, by our DFT code, 8.7 eV apart. Aligned by the mean electrostatic potential, HSE06's valence-band top lies 1.01 eV below r²SCAN's, and its conduction-band bottom 0.45 eV above r²SCAN's, whose gap is 7.22 eV with the supercell's settings. Unless it is said below, a deep level stays put while those edges move, so its depth changes by that edge's shift.", "The defect's levels aren't settled, since at a charge of +2 a run didn't finish or didn't settle.", "The study goes on without counting those runs of the defect, so none of the numbers below is settled. That leaves no calculated state at a charge of +2, though one there may be stable. It may lie far lower, so any formation energy below may be far too high, and any charge beyond those that were calculated is a guess. As the Fermi level rises through the gap, the defect's charge goes from +1 to 0, then −2. (+1/0) lies 1.93 eV above the valence-band top and 6.75 eV below the conduction-band bottom: its hole traps itself on a pair of F that were 2.81 Å apart. That comes from the closed shell's own orbital, counted from the band edge, which avoids the self-interaction that spreads such a carrier. This level moves with that edge, so HSE06's shift is no part of its depth. This study doesn't try the perfect crystal, which may trap a hole as deeply by itself. (0/−2) lies 6.25 eV above the valence-band top and 2.44 eV below the conduction-band bottom. It takes more than one electron at once (negative U), and there the charge −1 lies 1.06 eV higher.", "At a charge of 0, it has 9 F at 2.38 to 3.15 Å, where Ba had 9 F at 2.52 to 3.06 Å. At a charge of −2, it has 8 F at 2.35 to 3.16 Å, where Ba had 9 F at 2.52 to 3.06 Å (of which 2 F are now 3.33 to 3.51 Å away), and lies 0.5 Å off the site, and one F atom has moved 1.2 Å away from the defect's site. At a charge of +1 the defect has the trapped hole. It is shared by two F, which close from 2.81 to 2.00 Å and hold 52% and 45% of its orbital.", "Formation energy, not settled: 0.01 eV with the Fermi level in mid-gap (−1.92 eV at the valence-band top and −4.86 eV at the conduction-band bottom), under the conditions of growth that favour the defect most, with chemical potentials, counted from the elements at 0 K, of −5.83 eV for Sr and −6.00 eV for Ba, in equilibrium with solid Sr(PF₆)F (structure by analogy). Where the energy is below zero, the defect would form until it had moved the Fermi level.", "At a charge of +1 the defect can capture an electron from the conduction-band bottom, which frees 6.75 eV. Its luminescence isn't settled, since its levels aren't, so these numbers are only for information. The atoms then move, by 6.5 amu^½ Å in mass-weighted distance, and give 2.84 eV to phonons, so the emission peaks at 3.91 eV. Of that relaxation, 0.58 eV is the correction for the cell's size, mostly for the ions' polarisation beyond it. The motion and its forces are only those within the cell. By the forces that set off that motion, the phonons' mean energy is 48 meV, and so the Huang–Rhys factor is 59. That makes the band 0.87 eV wide at half its height in the cold, and 1.02 eV at 300 K. The two states' parabolas cross 1.3 eV up, which is the classical barrier to capture without light. Any error in HSE06's gap passes into these energies.", "At a charge of +2 at least one starting structure didn't settle, or rearranged the whole cell, and is left out."], "on_the_method": {"known_error": "This sort of defect wasn't checked systematically, but donors' levels deeper than 0.1 eV were 0.4 eV from measured ones on average, and anion vacancies' 0.6 eV; formation energies were 0.5 eV off for Schottky and Frenkel pairs, nearly all in halides, and a like calculation of neutral oxygen vacancies was 0.8 eV off."}}, "run_times": {"this_property": ["Our DFT code, r²SCAN single point (18 atoms, 45 k-points): 16 s on 4 vCPUs (Intel Xeon).", "Our DFT code, HSE06 single point (18 atoms, 24 k-points): 69 s on 16 vCPUs (Intel Xeon).", "Our DFT code, r²SCAN single point with band energies (18 atoms, 96 k-points, bands at 4 k-points): 17 s on 16 vCPUs (Intel Xeon).", "Our DFT code, r²SCAN DFPT Γ-point phonons, permittivity and Born charges with their ground state (18 atoms, 45 k-points, further k-points of its own for the field's response): 32 s on 16 vCPUs (AMD EPYC).", "pydefect, finite-size charge corrections, 21 runs: 2 to 6 s each on 4 vCPUs, summing to 64 s.", "Its runs, timed or not, include those on the perfect crystal, and any on an element, but not those behind its hull of competing phases."]}}